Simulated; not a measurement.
{"formula": "K2TlAlO4", "space_group": "I-4", "property": "refractive index and optical absorption", "method": {"name": "r²SCAN by independent particles, moved to HSE06's gap, without excitons, local fields, phonons or spin–orbit coupling", "program": "dft", "known_error": "In our tests on 54 crystals with direct gaps over 1.2 eV, it missed the refractive index measured below the gap by 3% on average, while Abbe numbers were about a quarter too high, and absorption near the edge was often only half the measured."}, "notes": ["The onsets share the error of HSE06's gap. In our tests on 150 semiconductors to which it gave 1 to 4 eV, HSE06 missed the measured gap by 0.3 eV on average, and was up to about 1 eV too narrow in ionic ones.", "The remaining notes are on the crystal's structure and ground state.", "The gap in r²SCAN is typically 20 to 30% too narrow, by our tests."], "structure": {"cell": {"a": 5.856, "c": 7.684}, "sites": [["K", "2a", 0, 0, 0], ["K", "2c", 0, 0.5, 0.25], ["Tl", "2b", 0, 0, 0.5], ["Al", "2d", 0, 0.5, 0.75], ["O", "8g", 0.1489, 0.2851, 0.6333]], "relaxed_in": "r²SCAN", "starting_structure": "a calculated one from the Alexandria database"}, "values": {"refractive_index_at_long_wavelengths": 1.8, "electronic_permittivity": 3.25, "refractive_index_at_589_nm": 1.86, "refractive_index_at_589_nm_by_polarisation": {"across c": 1.88, "along c": 1.82}, "birefringence_at_long_wavelengths": 0.058, "birefringence_at_589_nm": 0.058, "abbe_number": 17, "onset_of_direct_absorption_at_1_per_μm_eV": 3.56, "onset_above_band_gap_eV": 0.21, "onset_of_direct_absorption_at_10_per_μm_eV": 3.99, "direct_absorption_at_589_nm_per_μm": 0, "efficiency_of_an_ideal_solar_cell_0.5_μm_thick_by_direct_absorption_percent": 0.9}, "ground_state": {"method": "r²SCAN", "program": "dft", "energy_above_hull_meV_per_atom": 75, "magnetic_order": "none"}, "notes_on_the_results": {"notes": ["Every transition is moved up by 1.01 eV, which makes the least direct gap 3.56 eV, as in HSE06. The band gap in HSE06 is 3.34 eV, and without phonons nothing is absorbed between the two.", "The transition across r²SCAN's least direct gap, at Γ, is allowed: its Kane energy 2|p|²/m is 1.17 eV, as a mean over polarisations (0.00 across c and 3.5 along c). Another strong transition lies only 0.08 eV higher, and isn't counted.", "The polarisations' onsets lie close together: their spread, from where one reaches 1 per μm to where all do, is 0.08 eV.", "Up to 11 eV, the mean ε₂, smoothed by 0.1 eV, has peaks of 4.4 at 4.8 eV, 1.1 at 7.1 eV, 2.9 at 8.4 eV and 2.5 at 9.8 eV."]}, "run_times": {"this_property": ["HSE06 single point with band energies (8 atoms, 4×4×4 k-mesh, bands at 1 k-point): 14 s on 16 vCPUs (Intel Xeon).", "r²SCAN single point with independent-particle optics (8 atoms, 5×5×5 k-mesh, 57 bands, k·p interpolation between the k-points): 32 s on 4 vCPUs (Intel Xeon).", "r²SCAN single point with independent-particle optics (8 atoms, 5×5×5 k-mesh, 1 k-point for the optics, 15 empty bands): 12 s on 4 vCPUs (Intel Xeon).", "Together these used 6.7 vCPU-minutes."]}}